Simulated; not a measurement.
{"formula": "Ba2InGaO5", "space_group": "Imma", "property": "lattice thermal conductivity", "of": {"temperature_K": 300}, "method": {"name": "the phonons' Boltzmann equation with three-phonon, four-phonon and isotope scattering, and wave-like tunnelling between branches, on forces from r²SCAN", "program": "The DFT code, phono3py 4.13 and FourPhonon 1.3, with our own scripts for the force constants", "known_error": "In our test of r²SCAN near 300 K on 7 crystals with such strongly damped phonons, it was typically a factor of 1.4 from the measured value, and mostly too low."}, "notes": ["The crystal is taken as perfectly ordered, and any mixing of its elements on one kind of site, as in a solid solution, would usually lower the conductivity, and greatly if their masses differ widely.", "The conductivity is a mean over directions, for the perfect lattice as it is at 0 K, whether or not that survives to this temperature.", "The force constants were fitted to the forces in 78 randomly displaced supercells, with Born charges found by perturbation theory with r²SCAN.", "The strongest bonds set the cubic forces' share, which says little of a loosely held atom.", "The carriers' medians are weighted by the heat that each mode carries, and that of the free path needn't be the product of the other two. These medians follow whichever modes still carry the heat, so more scattering can raise them.", "Branches are counted from the lowest at each wavevector.", "The phonons' mesh has 378 wavevectors, and a listed mode's share of the heat is that of all its equivalent wavevectors together. The modes nearest Γ also stand for the longer waves that the mesh misses, so their shares, and those of the lowest frequencies, depend on the mesh. The four-phonon rates are sampled at random, so the lifetime and share of a mode that is scattered mostly that way can be far off.", "Tunnelling between branches is in the conductivity, and is left out of the shares of the heat and of the medians.", "The grains' walls are taken to scatter every phonon. The values by axis within one grain have the bulk crystal's tunnelling.", "An element's sites are numbered in the order in which the structure lists them.", "Wavevectors q are in the reciprocal axes of the conventional cell.", "The remaining notes are on the crystal's structure and ground state.", "The gap of an oxide of Zn, Cd, In or tetravalent Sn in r²SCAN is often half the real one."], "caution": "Some of these results are doubtful; see the notes after them.", "structure": {"cell": {"a": 5.939, "b": 15.535, "c": 6.136}, "sites": [["Ba", "8h", 0, 0.1191, 0.5057], ["In", "4a", 0, 0, 0], ["Ga", "4e", 0, 0.25, 0.0651], ["O", "4c", 0.25, 0.25, 0.25], ["O", "8g", 0.25, 0.0113, 0.25], ["O", "8h", 0, 0.1459, 0.9296]], "relaxed_in": "r²SCAN", "starting_structure": "a calculated one from the Materials Project"}, "values": {"conductivity_W_per_m_K": 1.8, "conductivity_by_axis_W_per_m_K": {"a": 2.5, "b": 1.4, "c": 1.6}, "isotopically_pure_conductivity_W_per_m_K": 1.8, "conductivity_in_100_nm_grains_W_per_m_K": 1.6, "conductivity_by_axis_within_one_100_nm_grain_W_per_m_K": {"a": 2.2, "b": 1.1, "c": 1.5}, "frequency_below_which_heat_is_carried_in_100_nm_grains_cm-1": {"50%": 89, "90%": 448}, "percent_of_heat_by_the_lowest_three_branches_in_100_nm_grains": 42, "lattice_thermal_diffusivity_mm2_per_s": 0.82, "isochoric_heat_capacity_MJ_per_m3_K": 2.22, "heat_carriers": {"median_free_path_nm": 3.6, "median_speed_km_per_s": 2.4, "median_lifetime_ps": 2.2, "percent_of_heat_capacity_that_carries_half_the_heat": 2.2}, "frequency_below_which_heat_is_carried_cm-1": {"50%": 66, "90%": 408}, "percent_of_heat_by_frequency_cm-1": {"0 to 100": 59, "100 to 200": 18, "200 to 300": 8, "300 to 400": 4, "400 to 500": 4, "500 to 600": 4, "over 600": 3}, "percent_of_heat_by_branch": {"1": 23, "2": 22, "3": 5, "4": 4, "5": 1, "6": 2, "7 to 54": 44}, "modes_that_carry_the_most_heat": [{"branch": 2, "at": "q = (1/9, 0, 0)", "equivalent_wavevectors": 2, "frequency_cm-1": 18, "speed_km_per_s": 2.9, "lifetime_ps": 45, "percent_of_heat": 3.2}, {"branch": 1, "at": "q = (0, 1/3, 1/7)", "equivalent_wavevectors": 4, "frequency_cm-1": 28, "speed_km_per_s": 2.4, "lifetime_ps": 24, "percent_of_heat": 2.8}, {"branch": 1, "at": "q = (0, 1/3, 0)", "equivalent_wavevectors": 2, "frequency_cm-1": 20, "speed_km_per_s": 2.7, "lifetime_ps": 34, "percent_of_heat": 2.7}, {"branch": 1, "at": "q = (1/9, 1/3, 0)", "equivalent_wavevectors": 4, "frequency_cm-1": 27, "speed_km_per_s": 2.6, "lifetime_ps": 21, "percent_of_heat": 2.6}, {"branch": 1, "at": "q = (1/9, 0, 0)", "equivalent_wavevectors": 2, "frequency_cm-1": 18, "speed_km_per_s": 2.8, "lifetime_ps": 39, "percent_of_heat": 2.6}, {"branch": 1, "at": "q = (0, 0, 1/7)", "equivalent_wavevectors": 2, "frequency_cm-1": 21, "speed_km_per_s": 2.6, "lifetime_ps": 26, "percent_of_heat": 2.1}, {"branch": 2, "at": "q = (0, 1/3, 0)", "equivalent_wavevectors": 2, "frequency_cm-1": 20, "speed_km_per_s": 2.6, "lifetime_ps": 27, "percent_of_heat": 2.0}, {"branch": 1, "at": "q = (1/9, 1/3, 1/7)", "equivalent_wavevectors": 8, "frequency_cm-1": 32, "speed_km_per_s": 2.4, "lifetime_ps": 11, "percent_of_heat": 2.0}], "heat_capacity_weighted_anharmonic_linewidth_percent_of_frequency": 5.7, "cubic_forces_at_classical_thermal_displacements_percent_of_harmonic": 18, "four_phonon_percent_of_heat_carrying_phonons_scattering": 18, "tunnelling_percent_of_conductivity": 25}, "ground_state": {"method": "r²SCAN", "program": "dft", "energy_above_hull_meV_per_atom": 0, "magnetic_order": "none"}, "notes_on_the_results": {"notes": ["The conductivity would be 32% higher without four-phonon scattering, and 1% lower in the relaxation-time approximation.", "Our own correction for the longest sound waves, which phono3py's mesh samples poorly, gives 9% of the conductivity.", "Tunnelling isn't calculated again for the mean values without four-phonon scattering, with one isotope of each element and in grains, but is held at 0.46 W/(m K).", "By the fitted force constants, the lowest optical mode at Γ is 48 cm⁻¹, with 96% of its kinetic energy on O (76% on O1 and 19% on O3); and the lowest mode of the waves that double the cell, at q = (0, 1/2, 1/2), is 45 cm⁻¹, with 72% of its kinetic energy on O (65% on O1) and 18% on Ba.", "At 300 K its phonons are strongly damped. Heat then also shifts their frequencies, which is left out, and can change the value by a third or more.", "A separate calculation of its harmonic spectrum, by frozen waves, found no imaginary mode at its own wavevectors.", "The remaining notes are on the crystal's structure and ground state.", "The crystal's relaxation began in space group Ima2 with 18 atoms in the primitive cell, and ended within 0.03 Å of the higher symmetry of space group Imma."]}, "run_times": {"this_property": ["Drawing of randomly displaced supercells: 1 s on 4 vCPUs (AMD EPYC).", "r²SCAN single point, 52 runs: from 8 s (90 atoms, 2 k-points) to 41 s (90 atoms, 4 k-points) on 16 vCPUs, summing to 11 min.", "r²SCAN single point, 30 runs: from 12 s to 26 s (both of those: 54 atoms, 4 k-points) on 4 vCPUs (AMD EPYC), summing to 9.7 min.", "r²SCAN DFPT permittivity and Born charges with their ground state (18 atoms, 64 k-points, further k-points of its own for the field's response): 46 s on 16 vCPUs (Intel Xeon).", "phono3py and FourPhonon, phonon Boltzmann transport with three-phonon scattering and randomly sampled four-phonon processes, after a fit of force constants to given forces (18 atoms, 378 three-phonon q-points): 2.9 min on 16 vCPUs (Intel Xeon).", "Together these used 4.7 vCPU-hours."]}}